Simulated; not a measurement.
{"formula": "Ba3CaSe4", "space_group": "Cmmm", "property": "large polarons", "method": {"name": "r²SCAN+rVV10, by Fröhlich's model and Feynman's solution of it, from the band masses, the Born charges and the vibrations at Γ, with the response to a field in r²SCAN", "program": "dft", "known_error": "In our tests on six simple semiconductors and halides, the electrons' coupling lay within 20% of the value that follows from measurements in five (listed by Devreese, arXiv:cond-mat/0004497) and was half of it in CuCl (whose measured phonon we took from memory), and holes, edges of d or f bands and compounds of Pb, Bi or Po weren't tested."}, "notes": ["Spin–orbit coupling is left out. Where an edge is made of the levels of Se, other than s levels, it can change that carrier's mass severalfold, and the other values change with the mass.", "Masses are in electron masses, at the polar phonons' energy from each band edge, and α is the Fröhlich coupling. The model leaves out short-range forces, which can trap a carrier whatever its α.", "Here k is in the reciprocal vectors of the cell that is given.", "The remaining notes are on the crystal's structure and ground state.", "The gap in r²SCAN+rVV10 is typically 20 to 30% too narrow, by our tests."], "caution": "Some of these results are doubtful; see the notes after them.", "values": {"electron_frohlich_coupling": null, "electron_polaron_binding_meV": null, "electron_polaron_mass_m_e": null, "hole_frohlich_coupling": 2.69, "hole_polaron_binding_meV": 64, "hole_polaron_mass_m_e": 1.3, "mean_longitudinal_polar_phonon_meV": 23}, "structure": {"cell": {"a": 9.125, "b": 12.893, "c": 4.561}, "sites": [["Ba", "2a", 0, 0, 0], ["Ba", "4f", 0.25, 0.25, 0.5], ["Ca", "2b", 0.5, 0, 0], ["Se", "4h", 0.2667, 0, 0.5], ["Se", "4i", 0, 0.2593, 0]], "relaxed_in": "r²SCAN+rVV10", "starting_structure": "a calculated one from the Alexandria database"}, "ground_state": {"method": "r²SCAN+rVV10", "program": "dft", "energy_above_hull_meV_per_atom": 47, "magnetic_order": "none"}, "notes_on_the_results": {"notes": ["ε∞ is 4.92 and ε₀ is 13.1, and 1/ε∞ − 1/ε₀, as a mean over directions, is 0.127. The longitudinal polar modes that screen most lie between 16 and 25 meV.", "Electrons, at the zone-boundary point k = (0, 1, 0.5): the conductivity mass is 0.42, and α uses ⟨√m⟩² = 0.43. Summed over the polar modes, α is 2.05, and with a mean phonon of 23 meV the length √(ħ/2mω) is 19.7 Å. The polaron is bound by 48.1 meV, and its mass is 0.63. None of these numbers for the electrons counts as a value, since in r²SCAN+rVV10 another valley at Γ, or a flat stretch of the band, lies within 0.05 eV of their edge, and the model leaves that out.", "Holes, at Γ: the conductivity mass is 0.77, and α uses ⟨√m⟩² = 0.74, over 3 bands. Summed over the polar modes, α is 2.69, and with a mean phonon of 23 meV the length √(ħ/2mω) is 15.0 Å. The polaron is bound by 63.6 meV, and its mass is 1.3. The bands' mixing, which is left out, would make the polaron heavier. By direction and band, the masses run from about 0.22 to 1.9 or more, so one mass stands for them only roughly. Another valley at the zone-boundary point k = (0, 1, 0.5), 0.14 eV further from the gap, is left out."]}, "run_times": {"this_property": ["r²SCAN+rVV10 finite-difference Γ-point phonons with their ground state (8 atoms, 54 k-points): 46 s on 16 vCPUs (Intel Xeon).", "r²SCAN DFPT permittivity and Born charges with their ground state (8 atoms, 54 k-points, further k-points of its own for the field's response): 17 s on 16 vCPUs (AMD EPYC).", "r²SCAN+rVV10 single point with band energies, 7 runs (8 atoms, 32 k-points): from 8 s (bands at 1 k-point) to 31 s (bands at 56 k-points) on 4 vCPUs (Intel Xeon), summing to 2.0 min.", "Together these used 25 vCPU-minutes."]}}